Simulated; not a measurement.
{"formula": "Ag3BiO3", "space_group": "I4_1", "property": "point defect", "of": {"defect": "Ag on Bi's site", "site": ["Bi", "8b", 0.0986, 0.7783, 0.6299]}, "method": {"name": "HSE06 supercell at one k-point, with the atoms held where r²SCAN left them after a search in PBEsol, and corrected for its size", "program": "VASP 6.6.1, with our DFT code for the band gap and the permittivities, and pydefect 0.10.1 for the correction"}, "notes": ["Each charge's spin was chosen at a k-point that splits degenerate levels, and in PBEsol unless another came close there, so a higher one may be the true one. Only the nearest neighbours are listed, so longer bonds may be left out.", "In such a compound of Bi, HSE06's gap may be too wide as well as too narrow, and the levels' depths err with it.", "The remaining notes are on the crystal's structure and ground state.", "r²SCAN puts Cu's and Ag's filled d levels too high, so such a compound's gap is typically 0.8 to 1.5 eV too narrow, and can close."], "values": {"host_band_gap_eV": 2.62, "stable_charges": [0, -1, -2], "further_charges_may_be_stable": true, "transition_levels": [{"charges": "0/-1", "above_valence_band_eV": 0.18, "below_conduction_band_eV": 2.44}, {"charges": "-1/-2", "above_valence_band_eV": 0.93, "below_conduction_band_eV": 1.69}]}, "structure": {"cell": {"a": 14.276, "c": 8.783}, "sites": [["Ag", "8b", 0.0001, 0.2295, 0], ["Ag", "8b", 0.0263, 0.5886, 0.1168], ["Ag", "8b", 0.054, 0.4095, 0.7849], ["Ag", "8b", 0.0595, 0.9169, 0.2253], ["Ag", "8b", 0.1449, 0.1965, 0.7666], ["Ag", "8b", 0.1492, 0.7158, 0.2464], ["Bi", "8b", 0.0986, 0.7783, 0.6299], ["Bi", "8b", 0.0994, 0.2716, 0.3777], ["O", "8b", 0.0376, 0.9075, 0.6637], ["O", "8b", 0.0354, 0.3994, 0.3377], ["O", "8b", 0.0443, 0.2822, 0.6525], ["O", "8b", 0.0429, 0.7945, 0.3617], ["O", "8b", 0.1254, 0.245, 0.1317], ["O", "8b", 0.1277, 0.7558, 0.8762]], "relaxed_in": "r²SCAN", "starting_structure": "a measured one from the Crystallography Open Database"}, "ground_state": {"method": "r²SCAN", "program": "our DFT code", "energy_above_hull_meV_per_atom": 3, "magnetic_order": "none"}, "notes_on_the_results": {"notes": ["Charges from 0 to −4 were calculated, in a supercell of 112 atoms whose images lie 11.0 Å apart. There, at one mean-value k-point, away from Γ, VASP relaxed 18 defect structures with PBEsol, and then, with r²SCAN, the best at each charge that the defect held. A relaxation stops, often at its first step in the second functional, once it is predicted to gain under 4 meV more in the first or 8 meV in the second, and that gain is counted. One that runs out of steps may have up to 50 meV left. The size correction (after Kumagai and Oba) uses a static permittivity of 15.0 to 17.0 by axis. Of two sites it is on the one that is lowest at a charge of −2, by 0.34 eV in PBEsol. Its other charges were started only there, and on another site its levels may differ.", "VASP then ran HSE06 on five of the defect's structures and on the perfect cell, with the atoms held. Those are the states that were stable in r²SCAN or might become so, with any other spin that lay lowest in PBEsol but that neither of the two could hold, and the hybrid hasn't tested any other charge. The valence-band top is the perfect cell's highest level, moved by r²SCAN's step from its k-point to the true top, and the gap of 2.6 eV is HSE06's by our DFT code. These values leave out spin–orbit coupling, which narrows the ground state's gap by 0.08 eV.", "As the Fermi level rises through the gap, the defect's charge goes from 0 to −1, then −2. (0/−1) lies 0.18 eV above the valence-band top and 2.44 eV below the conduction-band bottom. (−1/−2) lies 0.93 eV above the valence-band top and 1.69 eV below the conduction-band bottom. No positive state was found to be stable in the gap.", "Counting from the valence-band top, the study from r²SCAN's energies, in the same gap, has (0/−1) at 0.68 eV; (−1/−2) at 1.15 eV.", "At a charge of −2, it has 4 O at 2.26 to 2.74 Å, where Bi had 5 O at 2.06 to 2.62 Å (of which 1 O is now 3.42 Å away), and lies 0.3 Å off the site, and one O atom has moved 1.1 Å away from the defect's site. At a charge of −1, with one unpaired electron and 61% of the atoms' spin on one O and one Ag, it has 3 O at 2.18 Å, where Bi had 4 O at 2.06 to 2.50 Å (of which 1 O is now 3.30 Å away), and one O atom has moved 1.0 Å away from the defect's site. At a charge of 0, it has 3 O at 2.12 Å, where Bi had 4 O at 2.06 to 2.50 Å (of which 1 O is now 2.68 Å away).", "Where Ag has a partly filled d or f shell, its levels are less sure, since its structures and spins come from semilocal functionals, and a hybrid too can misplace such a shell. No run was made at a positive charge, since the search stops where PBEsol shows no level of the defect's own for more holes, so such a state isn't ruled out. Not every starting structure settled in the search for a distortion that traps a hole at a charge of −4, so a lower state at a charge of −3 may have been missed."], "on_the_method": {"known_error": "This sort of defect wasn't checked systematically, but donors' levels deeper than 0.1 eV were 0.3 eV from measured ones on average, and anion vacancies' 0.5 eV."}}, "run_times": {"this_property": ["Our DFT code, HSE06 single point with band energies (56 atoms, 2×2×2 k-mesh, bands at 2 k-points): 8.8 min on 32 vCPUs (Intel Xeon).", "Our DFT code, r²SCAN single point with band energies (56 atoms, 24 k-points, bands at 4 k-points): 39 s on 16 vCPUs (Intel Xeon).", "Our DFT code, r²SCAN DFPT Γ-point phonons, permittivity and Born charges with their ground state (56 atoms, 3×3×3 k-mesh, further k-points of its own for the field's response): 21 min on 16 vCPUs (Intel Xeon).", "pydefect, finite-size charge corrections, 30 runs: 2 to 9 s each on 4 vCPUs (AMD EPYC), summing to 86 s.", "Its runs, timed or not, include those on the perfect crystal, and the semilocal search for the defect's structures."]}}